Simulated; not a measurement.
{"step": "Zn(C2H5)2* + MoO2I2* → Zn(C2H5)2I* + MoO2I*", "face": "Mo(110)", "about": "Part of a network of reactions for the thermal atomic layer deposition of Mo on itself. The slab was cut from the crystal at rev-vdW-DF2's lattice (a = 3.149 Å), and is 6.7 Å thick, with its lowest 50% of atoms held. In rev-vdW-DF2's tests of this slab with Cl, CO and an adatom, a finer k-mesh than the energies' moved an energy of adsorption by up to 0.03 eV (1.5%), a wider cell (where the site was the same) by 0.02 eV (0.8%), and more held layers by 0.02 eV (0.9%), where the percentages are of those energies' mean size. ", "method": "Plane-wave PAW DFT in our DFT code. rev-vdW-DF2 made the structures and vibrations, from starts that learned potentials proposed, and r²SCAN+rVV10, optB88-vdW and RPBE are single points on those structures. optB88-vdW is close kin to rev-vdW-DF2, so their agreement shows little, and RPBE has no dispersion, so it binds large fragments too weakly. A star marks what is adsorbed. Each fragment is alone in its cell on a clean face, where a film that grows is crowded and rough. Energies are electronic, with no zero-point energy unless they say so. The slab is Mo100, with its lowest 50 atoms held, in a cell of 1.75 nm² by 25 Å, with a dipole correction. Its k-mesh is 2×2 shifted for structures and 3×3 for energies, which are extrapolated from a Gaussian smearing of 0.2 eV. Each energy had a search for lower electronic states. rev-vdW-DF2's also tested for a magnet, and the other methods have spin only where it found one. Wavenumbers are with the slab held still, so by the reduced mass the stretch of a bond to one of its atoms is too low, by up to about half where that atom is much the lighter. Reactants and products are each at their lowest found, and apart, from runs that aren't among those timed here. For a metal complex that any cycle doses, a whole silane, H2, O2, O3 and N2O, that is only among the forms in which it lands from the gas. Atoms count as bonded within 1.22 times the sum of their covalent radii plus 0.1 Å, and hollows of different stacking aren't told apart.", "search": "The learned potential PET-MAD began 36 scans and 80 guesses with the bonds half made, and refined the lowest, which it also tried at 24 other places. Another learned potential climbed from 32 copies of the lowest tops. DFT tried 2 of the lowest paths, and a lower one may exist. Moves between sites and conformers are taken to be faster than the step. One calculator jumped between all these structures, which is the likely cause of any warning on its trajectory's energy.", "known_errors": ["Against 15 barriers of small molecules on Ru, Rh, Ir and NiAl, derived from measurements (three are those of functionals that match molecular beams, one of them RPBE), the mean absolute error was 0.41 eV (46% of the mean size) in rev-vdW-DF2, 0.50 (55%) in r²SCAN+rVV10, 0.35 (39%) in optB88-vdW and 0.16 (18%) in RPBE. On average rev-vdW-DF2 put the 7 from the gas 0.56 eV (77%) too low, the 5 splittings on the surface 0.29 eV (31%) too low and the 3 recombinations 0.28 eV (22%) too high. In rev-vdW-DF2, 29 differences between them of over 0.2 eV (0.87 on average) were 58% off, and 86% had the right sign. So rev-vdW-DF2 missed our pass mark (0.2 eV and 25%, with differences under 50% off and 85% right in sign). RPBE met it. Trends between faces are barely tested. No measured case had a halogen, a precursor or a large ligand, or was on Mo or a silicide.", "In all 26 whole reactions that were checked against tabulated enthalpies (of metal halides, carbonyls and RuO₄), all four methods put the way from the gaseous precursor to the film too far uphill, by a mean 1.6 to 1.9 eV a molecule (47% to 57% of the mean size). Their spread doesn't show this error, and how it's shared among the steps is unknown.", "A random 162 steps were searched again on PET-MAD alone, about three times as hard and from another seed. In rev-vdW-DF2 its top was over 0.1 eV lower (about 14% of a typical barrier) in 24, and that much higher in 11. Only 10 of the lower ones were converged saddles that lead to the products, and those were at most 0.5 eV lower.", "As a test of the program alone, VASP made r²SCAN+rVV10 single points on the same structures for 1099 steps of smaller fragments without spin. Its barriers differed from our DFT code's by a mean 0.004 eV (0.6% of their mean size), and by at most 0.03."], "outcome": "On the lowest proposed path DFT couldn't converge this step's saddle, so the barrier is only an estimate, which may be too high or too low. The top is no stationary point: DFT relaxed it with its reacting coordinates held where PET-MAD's path was highest, and with springs on any other bond within the adsorbate that was about to part. Its distances from the slab were held too, as a first relaxation slid away from that point or was otherwise unsound. ", "in_rev-vdW-DF2": {"apart": {"Zn(C2H5)2*": "Zn to 4 Mo; C to 1 Mo; H to 1 Mo", "MoO2I2*": "Mo to 4 Mo; I to 4 Mo (×2); O to 3 Mo (×2)", "MoO2I*": "Mo to 4 Mo; I to 3 Mo; O to 3 Mo (×2)"}, "at_the_top": {"bonds_to_the_slab_Å": {"Zn1–Mo(s)": [2.63, 2.72, 2.75], "C2–Mo(s)": [2.65], "C9–Mo(s)": [2.55], "H11–Mo(s)": [2.14], "Mo16–Mo(s)": [2.48, 2.5, 2.77, 2.88], "I17–Mo(s)": [2.81, 2.94, 3.19], "I18–Mo(s)": [2.86, 2.97], "O19–Mo(s)": [2.12, 2.12, 2.18], "O20–Mo(s)": [2.1, 2.12, 2.17]}, "own_bonds_Å": {"Zn1–C2": 2.07, "C2–C5": 1.53, "Zn1–C9": 2.06, "C9–C12": 1.53, "Zn1–I17": 2.51, "Mo16–I18": 2.79, "Mo16–O19": 2.12, "Mo16–O20": 2.17}, "bader_charge_e": -2.73, "bader_charges_e": {"Zn1": 0.47, "C2": -0.33, "C5": 0.03, "C9": -0.37, "C12": 0.03, "Mo16": 0.63, "I17": -0.37, "I18": -0.41, "O19": -1.11, "O20": -1.1}, "work_function_eV": {"clean": 4.84, "with_it": 4.14}, "d_band_centre_of_the_bonded_atoms_when_clean_eV": -0.2, "largest_move_of_a_slab_atom_Å": 0.19, "wavenumbers_cm-1": "41i 13 47 57 67 72 79 89 98 105 116 117 131 150 151 181 188 202 205 227 250 259 296 324 334 365 386 417 438 463 464 511 864 874 933 948 988 991 1130 1152 1163 1169 1279 1345 1351 1352 1416 1424 1429 1438 2490 2532 2854 2912 2924 2938 2941 2969 2979 2987"}}, "notes": ["Zn(C2H5)2I* has no energy, as it relaxed to Zn(C2H5)* + C2H5* + I*.", "Whatever has over nine atoms other than H is in a wider cell than the rest. Each energy is taken against its own cell's clean slab."], "notes_on_the_results": {"doubts": ["MoO2I* is 0.47 eV higher in rev-vdW-DF2 in the lowest pose found with no bond past the usual limit."]}, "run_times": ["a search for a fragment's poses with the learned potential PET-MAD (115 atoms): 2,025 s on 16 vCPUs (Intel Xeon).", "a search for a step's saddles with the learned potential PET-MAD (120 atoms): 4,850 s on 16 vCPUs (Intel Xeon).", "rev-vdW-DF2 search for a saddle and its ends in our DFT code, with the learned potential PET-MAD choosing the steps, 2 runs (120 atoms): 3,131 to 3,663 s each on 16 vCPUs (AMD EPYC, Intel Xeon).", "rev-vdW-DF2 relaxation of a slab in our DFT code (100 atoms): 112 s on 16 vCPUs (AMD EPYC).", "rev-vdW-DF2 single point on a slab in our DFT code, with a search for lower electronic states, 2 runs (100 atoms): 64 to 610 s each on 16 vCPUs (AMD EPYC).", "r²SCAN+rVV10 single point on a slab in our DFT code, with a search for lower electronic states, 2 runs (100 to 120 atoms): 253 to 650 s each on 16 vCPUs (AMD EPYC, Intel Xeon).", "optB88-vdW single point on a slab in our DFT code, with a search for lower electronic states, 2 runs (100 to 120 atoms): 78 to 117 s each on 16 vCPUs (AMD EPYC).", "RPBE single point on a slab in our DFT code, with a search for lower electronic states, 2 runs (100 to 120 atoms): 63 to 117 s each on 16 vCPUs (AMD EPYC).", "searches for saddles and their ends with a learned potential, and not DFT (120 atoms): 34 s on one shared H100.", "rev-vdW-DF2 relaxation of a held top in our DFT code, with the learned potential PET-MAD choosing the steps (120 atoms): 392 s on 16 vCPUs (Intel Xeon).", "a run of our DFT code that needed more memory (120 atoms): 347 s on 16 vCPUs (AMD EPYC).", "rev-vdW-DF2 single point on a slab in our DFT code, with a search for lower electronic states (120 atoms): 519 s on 32 vCPUs (Intel Xeon).", "rev-vdW-DF2 force constants of an adsorbate by finite differences in our DFT code, 4 runs (120 atoms): 1,071 to 1,597 s each on 16 vCPUs (AMD EPYC, Intel Xeon)."]}